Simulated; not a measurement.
{"formula": "Sr2CuO2Cl2", "space_group": "I4/mmm", "property": "formation and cohesive energy", "units": {"formation energy": "eV per atom", "cohesive energy": "eV per atom"}, "notes": ["The measured volume is a single paper's, mostly at room temperature, and other papers' can differ from it by 1 or 2%.", "These energies are for 0 K, without zero-point motion, and without spin–orbit coupling unless their method names it.", "The starting structure is a measured one from the Crystallography Open Database, with 7 atoms in the primitive cell.", "The ground states with a U are in r²SCAN+U (U = 3 eV on Cu).", "Each ground state has the lowest of a few collinear magnetic orders, which needn't be the real crystal's.", "A method without structure_from relaxed the crystal itself. Its time sums all of its runs on this crystal, with any search of magnetic orders. A method with structure_from starts from that ground state, whose runs its time leaves out, and so does one with relaxed_again_from, which then relaxes the crystal by its own method. Runs on elements and free atoms, which many crystals share, are mostly left out too. Machines differ, so like runs' times can differ severalfold. K-points are counted before symmetry."], "calculated": {"the local density approximation": [{"method": "LDA", "program": "dft", "notes": ["Its PAW files were made for PBE, and in tests two programs' LDA formation energies typically differed by 0.01 eV per atom, and by 0.02 in oxides."], "values": {"formation energy": -2.396}, "volume_above_measured_percent": -7.2, "magnetic_order": "none", "vCPU_hours": 0.19, "longest_run": "LDA single point (14 atoms, 100 k-points, spin-polarised, light settings): 26 s on 4 vCPUs (Intel Xeon)"}], "GGAs": [{"method": "BLYP", "program": "dft", "values": {"formation energy": -2.176}, "volume_above_measured_percent": 13.5, "magnetic_order": "none", "vCPU_hours": 0.52, "longest_run": "BLYP relaxation (7 atoms, 400 k-points, spin-polarised, 18 steps): 58 s on 4 vCPUs (Intel Xeon)"}, {"method": "PBE", "program": "dft", "values": {"formation energy": -2.089}, "volume_above_measured_percent": 4.2, "magnetic_order": "none", "vCPU_hours": 0.27, "longest_run": "PBE relaxation (7 atoms, 400 k-points, spin-polarised, 6 steps): 29 s on 4 vCPUs (Intel Xeon)"}, {"method": "PBEsol", "program": "dft", "values": {"formation energy": -2.171}, "volume_above_measured_percent": -2.7, "magnetic_order": "none", "vCPU_hours": 0.21, "longest_run": "PBEsol relaxation (7 atoms, 400 k-points, spin-polarised, 7 steps): 28 s on 4 vCPUs (Intel Xeon)"}, {"method": "revPBE", "program": "dft", "caution": "Some of these results are doubtful; see the notes after them.", "values": {"formation energy": -1.961}, "volume_above_measured_percent": 33.2, "magnetic_order": "none", "vCPU_hours": 3.3, "longest_run": "revPBE relaxation (14 atoms, 280 k-points, spin-polarised, 4 steps): 3.5 min on 16 vCPUs (AMD EPYC)", "notes_on_the_results": {"notes": ["Its relaxation moved far from the starting structure, so its bonding may differ from the real crystal's.", "Its formation energy is from fcc Sr (space group Fm-3m, ferromagnetic in revPBE, unlike the real metal), fcc Cu (space group Fm-3m), O₂ molecules and Cl₂ molecules."]}}, {"method": "RPBE", "program": "dft", "caution": "Some of these results are doubtful; see the notes after them.", "values": {"formation energy": -1.955}, "volume_above_measured_percent": 28.0, "magnetic_order": "none", "vCPU_hours": 4.2, "longest_run": "RPBE relaxation (14 atoms, 280 k-points, spin-polarised, 4 steps): 6.0 min on 16 vCPUs (Intel Xeon)", "notes_on_the_results": {"notes": ["Its relaxation moved far from the starting structure, so its bonding may differ from the real crystal's.", "Its formation energy is from fcc Sr (space group Fm-3m, ferromagnetic in RPBE, unlike the real metal), fcc Cu (space group Fm-3m), O₂ molecules and Cl₂ molecules."]}}], "GGAs with dispersion forces": [{"method": "PBE+D3", "program": "dft", "values": {"formation energy": -2.202}, "volume_above_measured_percent": -0.9, "magnetic_order": "none", "vCPU_hours": 0.19, "longest_run": "PBE+D3 single point (7 atoms, 800 k-points, spin-polarised): 28 s on 4 vCPUs (Intel Xeon)"}, {"method": "revPBE+D3", "program": "dft", "values": {"formation energy": -2.158}, "volume_above_measured_percent": -0.8, "magnetic_order": "none", "vCPU_hours": 0.2, "longest_run": "revPBE+D3 single point (7 atoms, 800 k-points, spin-polarised): 29 s on 4 vCPUs (Intel Xeon)"}], "meta-GGAs": [{"method": "r²SCAN", "program": "dft", "values": {"formation energy": -2.382, "cohesive energy": 4.63}, "volume_above_measured_percent": 0.3, "magnetic_order": "antiferromagnetic", "vCPU_hours": 0.72, "longest_run": "r²SCAN single point with band energies (14 atoms, 200 k-points, bands at 106 k-points, spin-polarised): 26 s on 16 vCPUs (AMD EPYC)", "notes_on_the_results": {"notes": ["Its formation energy is from fcc Sr (space group Fm-3m, ferromagnetic in r²SCAN, unlike the real metal; the moments lower it by about 8 meV per atom), fcc Cu (space group Fm-3m), O₂ molecules and Cl₂ molecules."]}}, {"method": "r²SCAN+D3", "program": "dft", "values": {"formation energy": -2.44}, "volume_above_measured_percent": -1.7, "magnetic_order": "antiferromagnetic", "vCPU_hours": 0.77, "longest_run": "r²SCAN+D3 single point (7 atoms, 800 k-points, spin-polarised): 32 s on 4 vCPUs (Intel Xeon)", "notes_on_the_results": {"notes": ["Its formation energy is from fcc Sr (space group Fm-3m, ferromagnetic in r²SCAN+D3, unlike the real metal; the moments lower it by about 8 meV per atom), fcc Cu (space group Fm-3m), O₂ molecules and Cl₂ molecules."]}}, {"method": "r²SCAN+D4", "program": "dft", "values": {"formation energy": -2.42}, "volume_above_measured_percent": -0.9, "magnetic_order": "antiferromagnetic", "vCPU_hours": 0.79, "longest_run": "r²SCAN+D4 single point with band energies (14 atoms, 200 k-points, bands at 34 k-points, spin-polarised): 33 s on 16 vCPUs (Intel Xeon)", "notes_on_the_results": {"notes": ["Its formation energy is from fcc Sr (space group Fm-3m, ferromagnetic in r²SCAN+D4, unlike the real metal; the moments lower it by about 8 meV per atom), fcc Cu (space group Fm-3m), O₂ molecules and Cl₂ molecules."]}}, {"method": "r²SCAN+rVV10", "program": "dft", "values": {"formation energy": -2.456, "cohesive energy": 4.79}, "volume_above_measured_percent": -1.7, "magnetic_order": "antiferromagnetic", "vCPU_hours": 0.74, "longest_run": "r²SCAN+rVV10 single point (14 atoms, 72 k-points, spin-polarised, light settings): 15 s on 4 vCPUs (Intel Xeon)", "notes_on_the_results": {"notes": ["Its formation energy is from fcc Sr (space group Fm-3m, ferromagnetic in r²SCAN+rVV10, unlike the real metal; the moments lower it by about 8 meV per atom), fcc Cu (space group Fm-3m), O₂ molecules and Cl₂ molecules."]}}], "functionals with a Hubbard U": [{"method": "r²SCAN+U", "program": "dft", "is_fitted_to_such_measurements": true, "notes": ["The reference energies of O₂, F₂, Cl₂ and each metal with a U, and most values of U, were fitted to measured formation enthalpies, which may have included this crystal's."], "values": {"formation energy": -2.412}, "volume_above_measured_percent": 0.4, "magnetic_order": "antiferromagnetic", "vCPU_hours": 0.47, "longest_run": "r²SCAN+U single point (7 atoms, 800 k-points, spin-polarised): 21 s on 4 vCPUs (Intel Xeon)", "notes_on_the_results": {"notes": ["Its formation energy is from fcc Sr (space group Fm-3m, ferromagnetic in r²SCAN+U, unlike the real metal; the moments lower it by about 8 meV per atom), Cu's fitted energy, O₂'s fitted energy and Cl₂'s fitted energy."]}}], "hybrid functionals": [{"method": "B3LYP", "program": "dft", "values": {"formation energy": -2.308}, "volume_above_measured_percent": 6.9, "magnetic_order": "antiferromagnetic", "vCPU_hours": 24, "longest_run": "B3LYP relaxation (7 atoms, 64 k-points, spin-polarised, 8 steps): 46 min on 16 vCPUs (AMD EPYC)"}, {"method": "HSE06", "program": "dft", "values": {"formation energy": -2.211}, "volume_above_measured_percent": 1.8, "magnetic_order": "antiferromagnetic", "vCPU_hours": 7.1, "longest_run": "HSE06 single point (7 atoms, 64 k-points, spin-polarised): 17 min on 16 vCPUs (AMD EPYC)", "notes_on_the_results": {"notes": ["Its formation energy is from fcc Sr (space group Fm-3m, ferromagnetic in the lowest state that our search found in HSE06, unlike the real metal; the moments lower it by about 5 meV per atom), fcc Cu (space group Fm-3m), O₂ molecules and Cl₂ molecules."]}}, {"method": "HSE06+D3", "program": "dft", "values": {"formation energy": -2.353}, "volume_above_measured_percent": -4.2, "magnetic_order": "antiferromagnetic", "vCPU_hours": 8.5, "longest_run": "HSE06+D3 single point (7 atoms, 64 k-points, spin-polarised): 18 min on 16 vCPUs (AMD EPYC)", "notes_on_the_results": {"notes": ["Its formation energy is from fcc Sr (space group Fm-3m, ferromagnetic in the lowest state that our search found in HSE06+D3, unlike the real metal; the moments lower it by about 5 meV per atom), fcc Cu (space group Fm-3m), O₂ molecules and Cl₂ molecules."]}}, {"method": "HSEsol", "program": "dft", "values": {"formation energy": -2.289}, "volume_above_measured_percent": -3.2, "magnetic_order": "antiferromagnetic", "vCPU_hours": 23, "longest_run": "HSEsol relaxation (7 atoms, 64 k-points, spin-polarised, 7 steps): 40 min on 16 vCPUs (AMD EPYC)", "notes_on_the_results": {"notes": ["Its formation energy is from fcc Sr (space group Fm-3m, ferromagnetic in the lowest state that our search found in HSEsol, unlike the real metal), fcc Cu (space group Fm-3m), O₂ molecules and Cl₂ molecules."]}}, {"method": "PBE0", "program": "dft", "values": {"formation energy": -2.232}, "volume_above_measured_percent": 1.4, "magnetic_order": "antiferromagnetic", "vCPU_hours": 9.3, "longest_run": "PBE0 single point (7 atoms, 64 k-points, spin-polarised): 21 min on 16 vCPUs (Intel Xeon)"}, {"method": "r²SCAN0", "program": "dft", "values": {"formation energy": -2.451}, "volume_above_measured_percent": -0.6, "magnetic_order": "antiferromagnetic", "vCPU_hours": 7.6, "longest_run": "r²SCAN0 single point (7 atoms, 64 k-points, spin-polarised): 11 min on 16 vCPUs (AMD EPYC)", "notes_on_the_results": {"notes": ["Its formation energy is from fcc Sr (space group Fm-3m, ferromagnetic in the lowest state that our search found in r²SCAN0, unlike the real metal), fcc Cu (space group Fm-3m), O₂ molecules and Cl₂ molecules."]}}, {"method": "r²SCANh", "program": "dft", "values": {"formation energy": -2.405}, "volume_above_measured_percent": -0.1, "magnetic_order": "antiferromagnetic", "vCPU_hours": 15, "longest_run": "r²SCANh relaxation (7 atoms, 64 k-points, spin-polarised, 4 steps): 21 min on 16 vCPUs (AMD EPYC)", "notes_on_the_results": {"notes": ["Its formation energy is from fcc Sr (space group Fm-3m, ferromagnetic in the lowest state that our search found in r²SCANh, unlike the real metal; the moments lower it by about 15 meV per atom), fcc Cu (space group Fm-3m), O₂ molecules and Cl₂ molecules."]}}]}}